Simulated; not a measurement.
{"formula": "AcMg3Sb3", "space_group": "R-3", "property": "Mössbauer parameters", "of": {"nucleus": "121Sb"}, "method": {"name": "r²SCAN+rVV10", "program": "dft", "known_error": "In our tests its isomer shifts missed 16 measured ones by 0.5 mm/s on average, and its quadrupole couplings missed 83 measured ones of various elements, three of them Sb's, by 10% in the median."}, "notes": ["The parameters are for atoms at rest. Velocities are for the γ ray of 37.13 keV. The coupling is eQVzz, for the ground level's tabulated quadrupole moment Q of −543 mb (Stone, IAEA, INDC(NDS)-0833, 2021).", "The isomer shift is against InSb, from the density at the nucleus by a straight line that is fitted to the measured shifts of 16 sites. In our tests that line put InSb itself at +0.47 mm/s, and not at zero. How well it ranks similar crystals hasn't been tested.", "Spin–orbit coupling is left out, which can move the gradients at and beside Sb. In our tests it moved some heavy elements' by next to nothing, and Bi's in Bi₂Se₃ by over half.", "Where the asymmetry is near 1, the signs and Vzz's axis say little.", "The remaining notes are on the crystal's structure and ground state.", "Without spin–orbit coupling, a narrow gap in r²SCAN+rVV10 of a compound of Sb, Te, Hg or Tl can be too wide as well as too narrow.", "With spin–orbit coupling a gap in r²SCAN+rVV10 is usually too narrow, so it needn't be nearer the real one than the gap without."], "structure": {"cell": {"a": 8.171, "c": 23.387}, "sites": [["Ac", "6c", 0, 0, 0.1662], ["Mg", "18f", 0.0039, 0.3274, 0.6235], ["Sb", "18f", 0.0025, 0.3399, 0.4144]], "relaxed_in": "r²SCAN+rVV10", "starting_structure": "a calculated one from the Alexandria database"}, "values": {"sites": {"Sb": {"isomer_shift_mm_per_s": 1.32, "quadrupole_coupling_mm_per_s": 1.76, "Vzz_1e21_V_per_m2": 4.01, "asymmetry": 0.97}}}, "ground_state": {"method": "r²SCAN+rVV10", "program": "dft", "energy_above_hull_meV_per_atom": 0, "magnetic_order": "none"}, "notes_on_the_results": {"notes": ["At Sb the asymmetry is so near 1 that the quadrupole coupling and Vzz have no sign.", "By Löwdin's projections, Sb's valence shell holds 1.66 s and 4.53 p electrons, of which the p orbital along the axis of Vzz holds 1.52 electrons, and the two across it 1.51 each on average. These counts move charge from anions to cations, so they compare only between sites with like neighbours, and to about 0.03 electron. In our tests an imbalance of under 0.2 electron followed the gradient poorly. In a few test crystals an s electron was worth about −19 mm/s of shift, and a p electron +1."]}, "run_times": {"this_property": ["r²SCAN+rVV10 single point with electric field gradients (14 atoms, 98 k-points): 18 s on 16 vCPUs (Intel Xeon).", "r²SCAN+rVV10 single point (14 atoms, 98 k-points): 24 s on 16 vCPUs (Intel Xeon).", "Together these used 11 vCPU-minutes."]}}